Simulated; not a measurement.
{"formula": "K2Pb2Ti2O7", "space_group": "P-3", "property": "orbital make-up of the electronic states", "method": {"name": "r²SCAN, with Löwdin's projections of the states", "program": "our DFT code", "known_error": "In our tests on 61 crystals, our DFT code and VASP agreed within 0.05 eV on a centre and 1 point on a share nine times in ten, but another choice of orbitals often changes a share by 10 to 60% of itself, and typically moves a centre by 0.1 eV, or by 0.3 for an early metal's d and 0.7 for a metal's p."}, "notes": ["Our DFT code projects the states on free atoms' orbitals, made orthogonal by Löwdin's method, and our own script averages over energy, so counts and shares are approximate.", "A shell's centre is the mean energy of the middle 80% of its filled states, over all its element's atoms, and its marks are the means around their 10% and 90% points. Its count includes its share of the bonds, so a formally empty shell has one too.", "What a shell has below the lowest energy that is counted, as in the 2s bands of N, O and F, is left out, so its count can be short.", "Energies are from the valence-band top, and states are counted down to −12 eV, or −17 for K 3p and Pb 6s. A shell may have gaps between its marks, so its centre is a mean and needn't be a level. Weight in a distant band can pull a mark far out, and the centre too.", "The shares of the highest filled and the lowest empty state are means over any states that are degenerate with them. Those within 0.3 eV can differ, since a flatter band nearby can outweigh that state.", "The rest of the states lies in shells that aren't named, such as most elements' outer s, or in no orbital, as between the atoms. Most metals' empty p shells aren't projected on, so their neighbours' counts and shares take in part of that weight.", "These states are calculated without spin–orbit coupling, which would split Pb 6p.", "The remaining notes are on the crystal's structure and ground state.", "In a wide-gap oxide of Ti, V, Nb, Ta, Mo or W, the gap in r²SCAN is typically 0 to 15% below the measured edge of absorption, by our tests.", "With spin–orbit coupling a gap in r²SCAN is usually too narrow, so it needn't be nearer the real one than the gap without."], "structure": {"cell": {"a": 5.921, "c": 8.058}, "sites": [["K", "2d", "1/3", "2/3", 0.4255], ["Pb", "2d", "1/3", "2/3", 0.8675], ["Ti", "2c", 0, 0, 0.2293], ["O", "1a", 0, 0, 0], ["O", "6g", 0.1094, 0.33, 0.7029]], "relaxed_in": "r²SCAN", "starting_structure": "a calculated one, made by putting other elements into a structure from the Materials Project or the Crystallography Open Database and relaxing it with the learned potential PET-OMat"}, "values": {"filled_shells": {"K 3p": {"electrons_per_atom": 6.0, "centre_eV": -11.6, "lower_mark_eV": -11.7, "upper_mark_eV": -11.5}, "Pb 6s": {"electrons_per_atom": 1.6, "centre_eV": -5.39, "lower_mark_eV": -6.8, "upper_mark_eV": -0.5}, "Pb 6p": {"electrons_per_atom": 1.2, "centre_eV": -2.19, "lower_mark_eV": -3.4, "upper_mark_eV": -0.4}, "Ti 3d": {"electrons_per_atom": 2.1, "centre_eV": -2.52, "lower_mark_eV": -3.6, "upper_mark_eV": -1.5}, "O 2p": {"electrons_per_atom": 4.9, "centre_eV": -1.84, "lower_mark_eV": -3.5, "upper_mark_eV": -0.6}}, "shares_within_0.3_eV_of_the_valence_band_top_percent": {"O 2p": 60, "Pb 6s": 21, "Pb 6p": 13, "Ti 3d": 3, "the rest": 3}, "shares_within_0.3_eV_of_the_conduction_band_bottom_percent": {"Pb 6p": 54, "Ti 3d": 25, "O 2p": 6, "the rest": 14}, "shares_of_the_highest_filled_state_percent": {"O 2p": 55, "Pb 6s": 27, "Pb 6p": 15, "Ti 3d": 1, "the rest": 2}, "shares_of_the_lowest_empty_state_percent": {"Pb 6p": 61, "O 2p": 9, "Ti 3d": 8, "the rest": 22}}, "ground_state": {"method": "r²SCAN", "program": "our DFT code", "energy_above_hull_meV_per_atom": 0, "magnetic_order": "none"}, "notes_on_the_results": {"notes": ["The highest energy at which K 3p holds most of the states is −11.43 eV, and the next band begins 4.55 eV above that."]}, "run_times": {"this_property": ["Our DFT code, r²SCAN single point with density of states (13 atoms, 75 k-points, 847-point k-mesh for the density of states): 11 s on 16 vCPUs (AMD EPYC)."]}}